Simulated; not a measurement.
{"formula": "Cu2ZrTeSe2", "space_group": "C2/m", "property": "electric field gradients and quadrupole couplings", "method": {"name": "r²SCAN", "program": "dft", "known_error": "In our tests on 74 crystals, 83 quadrupole couplings of various elements lay typically 10% from the measured ones, and within 25% four times in five, though small ones can be far off."}, "notes": ["The gradients are for atoms at rest. Vzz is the tensor's principal value of largest size. A coupling is the size of eQVzz/h, for the isotope's tabulated quadrupole moment Q (Stone, IAEA, INDC(NDS)-0833, 2021). A site's number counts its element's sites in the structure's order.", "Spin–orbit coupling is left out, which can move the gradients at and beside Te. In our tests it moved some heavy elements' by next to nothing, and Bi's in Bi₂Se₃ by over half.", "The remaining notes are on the crystal's structure and ground state.", "r²SCAN puts Cu's and Ag's filled d levels too high, so such a compound's gap is typically 0.6 to 1.1 eV too narrow, and can close."], "structure": {"cell": {"a": 19.892, "b": 3.933, "c": 6.988, "beta": 99.03}, "sites": [["Cu", "4i", 0.0505, 0, 0.1472], ["Cu", "4i", 0.288, 0, 0.5615], ["Zr", "4i", 0.3478, 0, 0.9567], ["Te", "4i", 0.0783, 0, 0.7971], ["Se", "4i", 0.2466, 0, 0.2193], ["Se", "4i", 0.4094, 0, 0.6621]], "relaxed_in": "r²SCAN", "starting_structure": "a calculated one from the Open Quantum Materials Database"}, "values": {"sites": {"Cu1": {"Vzz_1e21_V_per_m2": 3.67, "asymmetry": 0.28, "Vzz_axis": "at 84° to its shortest bond (to Se)", "isotope": "63Cu", "quadrupole_coupling_size_MHz": 19.5, "highest_NQR_line_MHz": 9.88}, "Cu2": {"Vzz_1e21_V_per_m2": -4.1, "asymmetry": 0.61, "Vzz_axis": "towards a neighbouring Se", "isotope": "63Cu", "quadrupole_coupling_size_MHz": 21.8, "highest_NQR_line_MHz": 11.6}, "Zr": {"Vzz_1e21_V_per_m2": -5.65, "asymmetry": 0.05, "isotope": "91Zr", "quadrupole_coupling_size_MHz": 24.0, "highest_NQR_line_MHz": 7.21}, "Te": {"Vzz_1e21_V_per_m2": 15.9, "asymmetry": 0.52}, "Se1": {"Vzz_1e21_V_per_m2": -10.6, "asymmetry": 0.54}, "Se2": {"Vzz_1e21_V_per_m2": -15.6, "asymmetry": 0.39}}}, "ground_state": {"method": "r²SCAN", "program": "dft", "energy_above_hull_meV_per_atom": 54, "magnetic_order": "none"}, "notes_on_the_results": {"notes": ["By Löwdin's projections, Cu1's d orbitals hold 9.75 electrons, and dxy + dx²−y² − (dxz + dyz)/2 − dz² is +0.06, with z along the axis of Vzz; Cu2's d orbitals hold 9.80 electrons, and dxy + dx²−y² − (dxz + dyz)/2 − dz² is 0.00, with z along the axis of Vzz. These counts move charge from anions to cations, so they compare only between sites with like neighbours, and to about 0.03 electron. A positive imbalance makes Vzz more positive, but uneven p orbitals, which aren't counted, often outweigh it."]}, "run_times": {"this_property": ["r²SCAN single point with electric field gradients (12 atoms, 150 k-points): 34 s on 4 vCPUs (AMD EPYC).", "r²SCAN single point (12 atoms, 150 k-points): 48 s on 4 vCPUs (AMD EPYC).", "Together these used 5.5 vCPU-minutes."]}}